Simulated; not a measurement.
{"formula": "CaSnB12", "space_group": "Fm-3m", "property": "Mössbauer parameters", "of": {"nucleus": "119Sn"}, "method": {"name": "r²SCAN", "program": "dft", "known_error": "In our tests its isomer shifts missed 27 measured ones by 0.12 mm/s on average, and its splittings were typically a quarter off, and too large for tin(II)."}, "notes": ["The parameters are for atoms at rest. Velocities are for the γ ray of 23.87 keV.", "The isomer shift is against CaSnO₃ or SnO₂, from the density at the nucleus by a straight line that is fitted to the measured shifts of 27 sites. How well it ranks similar crystals hasn't been tested.", "The values leave out spin–orbit coupling."], "caution": "The crystal's structure or ground state is in some doubt; see the notes after the results.", "structure": {"cell": {"a": 8.333}, "sites": [["Ca", "4a", 0, 0, 0], ["Sn", "4b", 0.5, 0.5, 0.5], ["B", "48g", 0.1011, 0.25, 0.25]], "relaxed_in": "r²SCAN", "starting_structure": "a calculated one from the Alexandria database"}, "values": {"sites": {"Sn": {"isomer_shift_mm_per_s": 4.36, "quadrupole_splitting_mm_per_s": 0}}}, "ground_state": {"method": "r²SCAN", "program": "dft", "energy_above_hull_meV_per_atom": 104, "magnetic_order": "none"}, "notes_on_the_results": {"notes": ["By Löwdin's projections, Sn's valence shell holds 1.88 s and 0.94 p electrons. These counts move charge from anions to cations, so they compare only between sites with like neighbours, and to about 0.03 electron. In a few test crystals an s electron was worth about +3.6 mm/s of shift, and a p electron −0.4.", "The remaining notes are on the crystal's structure and ground state.", "In r²SCAN, a gap as narrow as this crystal's is often half the real one, or less."]}, "run_times": {"this_property": ["r²SCAN single point with electric field gradients (14 atoms, 7×7×7 k-mesh): 5 s on 4 vCPUs (Intel Xeon).", "r²SCAN single point (14 atoms, 7×7×7 k-mesh): 7 s on 4 vCPUs (Intel Xeon).", "Together these used 48 vCPU-seconds."]}}